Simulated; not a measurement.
{"formula": "Sr8Ca", "space_group": "I4/mmm", "property": "plasma frequency and Fermi velocity", "method": {"name": "r²SCAN", "program": "The DFT code and BoltzTraP2 26.3.1", "known_error": "In our tests on 28 metals, its plasma frequencies missed the measured ones by 13% in the median and were mostly too high, most of all in the magnets Fe and FeSn, at 1.7 and 2.6 times the measured."}, "notes": ["BoltzTraP2 interpolated the bands from 780 irreducible k-points. The sums over the Fermi surface are at 300 K, without spin–orbit coupling. The plasma frequency is Drude's, unscreened. All electrons are taken to have one mean free path λ, which isn't calculated. Correlations that make electrons heavier are left out.", "These are the figures of the magnetic order that is given, and can change much with that order."], "caution": "The crystal's structure or ground state is in some doubt; see the notes after the results.", "structure": {"cell": {"a": 12.89, "c": 6.002}, "sites": [["Sr", "8h", 0.3361, 0.3361, 0], ["Sr", "8i", 0.3306, 0, 0], ["Ca", "2a", 0, 0, 0]], "relaxed_in": "r²SCAN", "starting_structure": "a calculated one from the Alexandria database"}, "values": {"plasma_frequency_eV": 3.08, "rms_fermi_velocity_1e5_m_per_s": 5.46, "resistivity_times_mean_free_path_1e-16_ohm_m2": 29.4, "lowest_plasma_frequency_eV": 3.05, "highest_plasma_frequency_eV": 3.12, "resistivity_times_mean_free_path_along_best_axis_1e-16_ohm_m2": 28.5, "resistivity_times_mean_free_path_along_worst_axis_1e-16_ohm_m2": 29.8}, "ground_state": {"method": "r²SCAN", "program": "dft", "energy_above_hull_meV_per_atom": 10, "magnetic_order": "ferromagnetic"}, "notes_on_the_results": {"notes": ["The plasma frequency is 3.05 eV in the ab plane and 3.12 along c, with a root mean square of 3.08.", "The resistivity times λ is 29.8 × 10⁻¹⁶ Ω m² in the ab plane and 28.5 along c, with a harmonic mean of 29.4.", "The mean plasma frequency is 2.31 eV for the majority spin and 2.03 eV for the minority spin, which add in squares. In these sums the two spins have 0.31 and 0.36 states per eV and atom, with root-mean-square velocities of 6.02 and 4.92 × 10⁵ m/s. With one relaxation time, the current's spin polarisation is 13%, in favour of the majority spin.", "The remaining notes are on the crystal's structure and ground state.", "The crystal's relaxation moved far from the starting structure.", "DFT often gives a metal weak moments that the real one lacks, so this one's may not be real."]}, "run_times": {"this_property": ["r²SCAN single point with band energies, 9 runs (9 atoms, 180 k-points, spin-polarised): from 23 s (bands at 26 k-points) to 81 s (bands at 780 k-points) on 16 vCPUs (AMD EPYC), summing to 7.6 min.", "BoltzTraP2, band interpolation and Boltzmann transport, 5 runs (9 atoms, 20 bands): from 4 s (48 irreducible k-points) to 13 s (780 irreducible k-points) on 4 vCPUs (AMD EPYC), summing to 34 s.", "Together these used 2.1 vCPU-hours."]}}